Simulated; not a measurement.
{"formula": "K3ThCl7", "space_group": "Cm", "property": "effective masses", "method": {"name": "r²SCAN+rVV10 without spin–orbit coupling or phonons, as the bare bands' conductivity masses, averaged over each edge's carriers at 300 K", "program": "The DFT code and BoltzTraP2 26.3.1"}, "notes": ["A carrier's mass is the harmonic mean over directions.", "The distance to the next band is the least at one k-point, among the states within 0.1 eV of the edge.", "A density-of-states mass gives the effective density of states at 300 K, and can lie under the conductivity mass where a band isn't parabolic.", "Values are capped at 50 mₑ. A heavier mass is only rough, and the interpolation's noise can make it far too light.", "In reality an actinide's 5f bands are much changed by spin–orbit coupling and by correlation, which are left out, so the figures for any edge that is made of them are only a rough guide.", "Coordinates of k are in the reciprocal axes of the conventional cell.", "The remaining notes are on the crystal's structure and ground state.", "The gap of a halide in r²SCAN+rVV10 is typically 25 to 35% too narrow, by our tests."], "caution": "Some of these results are doubtful; see the notes after them.", "structure": {"cell": {"a": 10.406, "b": 9.785, "c": 8.306, "beta": 123.41}, "sites": [["K", "2a", 0, 0, 0], ["K", "4b", 0.0093, 0.2693, 0.5115], ["Th", "2a", 0.4459, 0, 0.9679], ["Cl", "2a", 0.1227, 0, 0.7332], ["Cl", "2a", 0.3506, 0, 0.2207], ["Cl", "2a", 0.6478, 0, 0.8507], ["Cl", "4b", 0.1388, 0.3079, 0.2343], ["Cl", "4b", 0.3631, 0.2349, 0.7501]], "relaxed_in": "r²SCAN+rVV10", "starting_structure": "a calculated one from the Alexandria database"}, "values": {"electron_mass_mₑ": "over 50", "electron_masses_by_direction_mₑ": {"along b": "over 50", "at 16° from c": "over 50", "at 16° from the normal to the bc plane": "over 50"}, "electron_density_of_states_mass_mₑ": 17, "effective_density_of_conduction_states_at_300_K_per_cm3": 1.8e+21, "conduction_bottom_at": "Γ", "distance_to_the_next_conduction_band_eV": 0.09, "hole_mass_mₑ": 3.2, "hole_masses_by_direction_mₑ": {"along a": 2.1, "along b": 2.5, "normal to the ab plane": 16}, "hole_density_of_states_mass_mₑ": 3.6, "effective_density_of_valence_states_at_300_K_per_cm3": 1.7e+20, "valence_top_at": "zone-boundary point k = (0, 0, 0.5)", "distance_to_the_next_valence_band_eV": 0.01}, "ground_state": {"method": "r²SCAN+rVV10", "program": "dft", "energy_above_hull_meV_per_atom": 32, "magnetic_order": "none"}, "notes_on_the_results": {"notes": ["Electrons, whose edge lies at Γ: 70 mₑ along b, 71 at 16° from c and 280 at 16° from the normal to the bc plane, with a harmonic mean of 94. Their density-of-states mass, with all bands and valleys, is 17.3 mₑ. At the edge's own wavevector, the next band lies 0.14 eV higher. Among the states within 0.1 eV of the edge, that vertical distance falls to about 0.09 eV."], "on_the_method": {"known_error": "We have no test on bands as narrow as its electrons' and holes', whose masses depend strongly on the functional, and whose real carriers often hop as small polarons."}}, "run_times": {"this_property": ["r²SCAN+rVV10 single point with band energies, 5 runs (11 atoms, 32 k-points): from 9 s (bands at 44 k-points) to 46 s (bands at 320 k-points) on 16 vCPUs, summing to 95 s.", "BoltzTraP2, band interpolation and Boltzmann transport (11 atoms, 12 bands, 394 irreducible k-points): 7 s on 4 vCPUs (AMD EPYC).", "Together these used 26 vCPU-minutes."]}}